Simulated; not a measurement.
{"formula": "Ir2VIn", "space_group": "P4/mmm", "property": "electric field gradients and quadrupole couplings", "method": {"name": "r²SCAN", "program": "dft", "known_error": "These runs use the DFT code's usual PAW data, as the ground state did."}, "notes": ["The gradients are for atoms at rest. Vzz is the tensor's principal value of largest size. A coupling is the size of eQVzz/h, for the isotope's tabulated quadrupole moment Q (Stone, IAEA, INDC(NDS)-0833, 2021).", "Spin–orbit coupling is left out, which can move the gradients at and beside Ir and In. In our tests it moved some heavy elements' by next to nothing, and Bi's in Bi₂Se₃ by over half.", "The remaining notes are on the crystal's structure and ground state.", "r²SCAN can give a metal moments that are too large, or that the real one lacks, and can choose the wrong order."], "caution": "Some of these results are doubtful; see the notes after them.", "structure": {"cell": {"a": 2.886, "c": 7.33}, "sites": [["Ir", "2g", 0, 0, 0.2225], ["V", "1c", 0.5, 0.5, 0], ["In", "1d", 0.5, 0.5, 0.5]], "relaxed_in": "r²SCAN", "starting_structure": "a guess, made by putting other elements into a known structure and scaling its cell"}, "values": {"sites": {"Ir": {"Vzz_1e21_V_per_m2": 12.5, "asymmetry": 0.22, "Vzz_axis": "along c", "isotope": "191Ir", "quadrupole_coupling_size_MHz": 248, "highest_NQR_line_MHz": 125}, "V": {"Vzz_1e21_V_per_m2": -1.43, "asymmetry": 0.67, "isotope": "51V", "quadrupole_coupling_size_MHz": 1.79, "highest_NQR_line_MHz": 0.366}, "In": {"Vzz_1e21_V_per_m2": -5.35, "asymmetry": 0.11, "isotope": "115In", "quadrupole_coupling_size_MHz": 99.9, "highest_NQR_line_MHz": 16.6}}}, "ground_state": {"method": "r²SCAN", "program": "dft", "energy_above_hull_meV_per_atom": 71, "magnetic_order": "antiferromagnetic", "kind_of_order_is_decided_in_this_method": false}, "notes_on_the_results": {"notes": ["By Löwdin's projections in the DFT code, Ir's d orbitals hold 8.06 electrons, and dxy + dx²−y² − (dxz + dyz)/2 − dz² is −0.11, with z along the axis of Vzz. These counts move charge from anions to cations, so they compare only between sites with like neighbours, and to about 0.03 electron. A positive imbalance makes Vzz more positive, but uneven p orbitals, which aren't counted, often outweigh it.", "The gradient at Ir is less sure than the known error says.", "At V and In, a coarser mesh of k-points may change the gradient by up to a quarter, or by 0.04 × 10²¹ V/m² where it is small.", "The gradients are those of the magnetic state, whose order, uneven filling of the orbitals or slight distortion can give a site a gradient or an asymmetry that the structure's symmetry forbids. Where it makes a site's atoms differ, the largest is given. Vzz runs from +10.4 to +12.5 at Ir. An NQR line leaves out the hyperfine field of that order, which would split it.", "The remaining notes are on the crystal's structure and ground state.", "The magnetic order is undecided, since the lowest states are too close to rank with confidence.", "In its magnetic order, a distortion strains the crystal by up to 0.3% and shifts atoms by up to 0.06 Å, which is averaged out in the structure that is given."]}, "run_times": {"this_property": ["r²SCAN single point with electric field gradients (16 atoms, 768 k-points, spin-polarised): 1.9 min on 16 vCPUs (Intel Xeon).", "r²SCAN single point with electric field gradients on a coarser k-mesh as a check (16 atoms, 432 k-points, spin-polarised): 48 s on 16 vCPUs (Intel Xeon).", "r²SCAN single point (16 atoms, 864 k-points, spin-polarised): 81 s on 16 vCPUs (AMD EPYC).", "Together these used 65 vCPU-minutes."]}}